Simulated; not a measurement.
{"formula": "MgZrTeO6", "space_group": "P-31c", "property": "Bader charges", "method": {"name": "r²SCAN, with Bader's analysis of the density", "program": "our DFT code", "known_error": "In our tests on over 100 crystals, our DFT code's and VASP's mean charges of an element differed by 0.01 e in the median, and by about 0.3 e at most, in perchlorates, where our DFT code's match a calculation with all the electrons."}, "notes": ["A Bader charge is not an oxidation state: in a salt it's usually smaller, and in an alloy it also counts how the atoms share the space.", "Our own script averages the atoms' charges, and gives any maximum of the density on a bond between two like atoms of a non-metal or metalloid to those atoms.", "The values leave out spin–orbit coupling.", "The remaining notes are on the crystal's structure and ground state.", "The gap in r²SCAN is typically 20 to 30% too narrow, by our tests."], "structure": {"cell": {"a": 5.279, "c": 8.945}, "sites": [["Mg", "2b", 0, 0, 0], ["Zr", "2c", "1/3", "2/3", 0.25], ["Te", "2d", "2/3", "1/3", 0.25], ["O", "12i", 0.0252, 0.3624, 0.6321]], "relaxed_in": "r²SCAN", "starting_structure": "a calculated one from the Alexandria database"}, "values": {"mean_charges_e": {"Mg": 1.79, "Zr": 2.69, "Te": 3.43, "O": -1.32}, "mean_basin_volumes_Å3": {"Mg": 5.3, "Zr": 10.2, "Te": 8.4, "O": 14.0}}, "ground_state": {"method": "r²SCAN", "program": "our DFT code", "energy_above_hull_meV_per_atom": 115, "magnetic_order": "none"}, "run_times": {"this_property": ["Our DFT code, r²SCAN single point with Bader charges (18 atoms, 245 k-points): 33 s on 4 vCPUs (AMD EPYC)."]}}